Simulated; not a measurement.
{"formula": "CdO", "space_group": "R3m", "property": "electric field gradients and quadrupole couplings", "method": {"name": "r²SCAN", "program": "dft", "known_error": "In our tests on 74 crystals, 83 quadrupole couplings of various elements lay typically 10% from the measured ones, and within 25% four times in five, though small ones can be far off."}, "notes": ["The gradients are for atoms at rest. Vzz is the tensor's principal value of largest size. A coupling is the size of eQVzz/h, for the isotope's tabulated quadrupole moment Q (Stone, IAEA, INDC(NDS)-0833, 2021). A site's number counts its element's sites in the structure's order.", "The remaining notes are on the crystal's structure and ground state.", "The gap of an oxide of Zn, Cd, In or tetravalent Sn in r²SCAN is often half the real one."], "structure": {"cell": {"a": 3.618, "c": 25.872}, "sites": [["Cd", "3a", 0, 0, 0], ["Cd", "3a", 0, 0, 0.2219], ["Cd", "3a", 0, 0, 0.4441], ["O", "3a", 0, 0, 0.0852], ["O", "3a", 0, 0, 0.3075], ["O", "3a", 0, 0, 0.5293]], "relaxed_in": "r²SCAN", "starting_structure": "a calculated one from the Alexandria database"}, "values": {"sites": {"Cd1": {"Vzz_1e21_V_per_m2": 1.42, "asymmetry": 0.0}, "Cd2": {"Vzz_1e21_V_per_m2": 1.74, "asymmetry": 0.0}, "Cd3": {"Vzz_1e21_V_per_m2": 1.37, "asymmetry": 0.0}, "O1": {"Vzz_1e21_V_per_m2": -0.42, "asymmetry": 0.0, "Vzz_axis": "along c (towards a neighbouring Cd)", "isotope": "17O", "quadrupole_coupling_size_MHz": 0.263, "highest_NQR_line_MHz": 0.079}, "O2": {"Vzz_1e21_V_per_m2": -0.55, "asymmetry": 0.0, "Vzz_axis": "along c (towards a neighbouring Cd)", "isotope": "17O", "quadrupole_coupling_size_MHz": 0.34, "highest_NQR_line_MHz": 0.102}, "O3": {"Vzz_1e21_V_per_m2": -0.59, "asymmetry": 0.0, "Vzz_axis": "along c (towards a neighbouring Cd)", "isotope": "17O", "quadrupole_coupling_size_MHz": 0.367, "highest_NQR_line_MHz": 0.11}}}, "ground_state": {"method": "r²SCAN", "program": "dft", "energy_above_hull_meV_per_atom": 84, "magnetic_order": "none"}, "notes_on_the_results": {"notes": ["By Löwdin's projections, O1's p orbital along the axis of Vzz holds 1.78 electrons, and the two across it 1.78 each on average; O2's p orbital along the axis of Vzz holds 1.78 electrons, and the two across it 1.77 each on average; O3's p orbital along the axis of Vzz holds 1.79 electrons, and the two across it 1.77 each on average. These counts move charge from anions to cations, so they compare only between sites with like neighbours, and to about 0.03 electron. In our tests an imbalance of under 0.2 electron followed the gradient poorly.", "The remaining notes are on the crystal's structure and ground state.", "The crystal lies 84 meV per atom above another structure of this formula, a measured one (COD 9006671) in space group Fm-3m."]}, "run_times": {"this_property": ["r²SCAN single point with electric field gradients (6 atoms, 432 k-points): 8 s on 4 vCPUs (AMD EPYC).", "r²SCAN single point (6 atoms, 432 k-points): 9 s on 4 vCPUs (AMD EPYC).", "Together these used 68 vCPU-seconds."]}}